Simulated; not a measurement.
{"material": "amorphous Fe₆₄Ni₁₈B₁₀P₈", "nominal_atomic_percent": {"B": 10.0, "Fe": 64.0, "Ni": 18.0, "P": 8.0}, "how_its_cells_were_made": "The learned potential PET-OMat-S 1.0 cooled 4 melts of about 100 atoms (starting temperature 2500 to 2700 K) at 68 to 74 K/ps, with its pressure corrected to DFT's, to 45% of their starting temperature, and then to 300 K in a few ps. VASP, in r²SCAN at one k-point, with collinear spin from a ferromagnetic start, then relaxed each glass's atoms and volume at 0 K. So fast a quench leaves more disorder than a real glass has, and the composition may really crystallise or unmix.", "cell": "Number 4 of 4. One cell's values scatter about the glass's.", "atoms_in_the_cell": {"B": 10, "Fe": 64, "Ni": 18, "P": 8}, "structure": {"method": "A learned potential's quench, relaxed in r²SCAN by VASP.", "cubic_cell_side_angstrom": 10.341, "positions_angstrom": {"B": [[6.58, 3.25, 8.43], [7.19, 10.34, 7.8], [8.17, 8.05, 0.8], [1.29, 3.7, 8.5], [2.3, 4.05, 4.93], [1.92, 9.15, 6.73], [6.69, 7.12, 5.08], [2.53, 2.47, 8.89], [0.46, 1.64, 4.41], [3.24, 5.23, 5.79]], "Fe": [[5.47, 0.89, 1.44], [0.75, 4.51, 1.68], [2.37, 1.98, 5.06], [7.99, 3.47, 6.75], [6.41, 1.71, 7.13], [8.77, 6.81, 5.06], [4.95, 9.04, 10.29], [3.81, 6.77, 9.9], [5.18, 4.87, 2.28], [6.84, 6.02, 6.98], [3.44, 9.72, 5.47], [2.8, 7.31, 5.78], [8.94, 9.86, 1.79], [9.97, 1.97, 2.35], [5.43, 4.01, 6.68], [8.36, 0.77, 6.0], [2.65, 0.82, 7.38], [2.56, 8.88, 0.51], [9.2, 9.63, 7.95], [7.36, 8.46, 6.88], [0.59, 1.52, 8.66], [0.92, 0.41, 0.82], [0.48, 6.41, 3.37], [4.27, 3.66, 4.63], [5.03, 9.97, 7.76], [1.92, 5.8, 7.75], [0.4, 2.88, 6.39], [3.32, 0.62, 9.78], [8.23, 1.71, 8.74], [7.88, 1.31, 0.85], [7.27, 0.71, 3.31], [5.41, 4.91, 9.27], [9.12, 3.46, 0.5], [4.91, 6.04, 4.68], [0.83, 8.86, 2.37], [7.84, 4.86, 9.16], [4.48, 7.17, 1.9], [1.03, 5.66, 5.58], [4.06, 2.87, 0.47], [0.57, 0.36, 6.21], [3.27, 8.34, 8.09], [0.39, 7.73, 7.27], [1.22, 9.58, 8.72], [6.07, 10.22, 5.55], [0.88, 8.36, 4.89], [8.43, 7.2, 8.87], [6.48, 6.91, 0.34], [4.52, 2.5, 8.4], [9.11, 6.13, 0.87], [7.3, 3.04, 2.56], [7.05, 4.83, 4.7], [3.01, 4.48, 9.38], [6.48, 3.09, 0.14], [0.26, 5.39, 9.56], [2.77, 5.68, 3.61], [5.29, 8.51, 3.95], [8.95, 4.79, 2.91], [8.8, 2.55, 4.45], [5.96, 1.03, 9.48], [7.68, 8.86, 4.21], [9.73, 10.29, 3.95], [6.89, 6.59, 2.94], [2.86, 1.16, 1.92], [2.81, 3.53, 6.98]], "Ni": [[9.7, 3.52, 8.49], [4.5, 0.91, 3.91], [7.36, 9.33, 9.72], [4.28, 5.97, 7.41], [9.43, 5.58, 7.28], [2.77, 8.03, 3.42], [10.11, 8.35, 0.08], [1.66, 6.74, 1.24], [1.51, 2.75, 0.32], [6.37, 2.38, 4.85], [5.1, 7.92, 6.27], [0.67, 3.65, 3.95], [4.12, 9.53, 2.2], [6.62, 8.96, 1.84], [5.77, 7.57, 8.55], [2.8, 3.42, 2.62], [1.86, 0.12, 3.74], [9.07, 7.72, 2.66]], "P": [[9.47, 0.15, 9.93], [7.23, 4.9, 1.17], [5.06, 2.65, 2.74], [4.42, 1.68, 6.1], [3.16, 5.12, 1.21], [1.51, 7.36, 9.39], [9.36, 4.63, 5.23], [9.31, 8.95, 5.81]]}}, "density": {"method": "The volume that VASP's r²SCAN gave after the learned potential's quench.", "known_error": "Against 31 measured amorphous metals it was 3% high on average, and its root-mean-square error in a change was 9%.", "g_per_cm3": 7.49}}